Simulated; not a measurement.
{"material": "amorphous SiO₂/largely crystalline HfO₂ with an oxide layer of 50% Hg and 50% Lu", "family": "dipole layers between amorphous silica and largely crystalline hafnia", "design": {"dopant": "Lu", "codopant": "Hg", "share": 50}, "added_cations_1e14_per_cm2": {"Hg": 3.63, "Lu": 3.63}, "method": "Learned potentials made this structure. NEP89 quenched the two films, and PET-MAD relaxed them, and then, with every mass set to 25 u, melted the middle of the stack at 5000 K, held it at 3200 K for 4.5 ps, cooled it to 1400 K in 9 ps and then to 100 K, and relaxed it. r²SCAN at 500 eV (PAW, Γ point, dipole correction) then relaxed it for up to 12 steps, towards 0.12 eV/Å. Atoms tagged 0 stayed where the potentials put them, and those tagged 2 moved as one body. The undoped stacks' and crystalline oxides' values were calculated beforehand in the DFT code, with the same PAW files. A threshold shift is the vacuum step of a blank, which is the same stack with a layer of HfO₂, less this stack's.", "check_against_measurements": "This method missed its check: for six elements, differences between mean shifts were 0.32 V off, where 0.25 was allowed and predicting no change gives 0.44. That supports a large change's direction, and not its size. The other quantities are unchecked. No measured shift was compared for Hg. No measured shift was compared for Lu.", "limits": "There is no silicon channel, gate metal or fixed charge, and the layer was put at the interface by hand. The potentials have no explicit long-range electrostatics. PET-MAD's energies favour large dipoles more than r²SCAN's do, so it probably exaggerates differences between layers. The slab's free faces can set its gap. The melt's height is fixed by an assumed volume for each oxide, which the added thickness mostly repeats.", "note": "This is one small glass. Its step scatters from glass to glass by 0.6 to 1.2 V, depending on the layer, so only the mean of many is a prediction. A state's shares are as the DFT code divides it among the atoms, and another division would give other shares.", "zero_of_the_shifts": "The blank only adds HfO₂ to HfO₂, which should shift nothing, yet its vacuum step lies 0.26 ± 0.05 V from that of the stack with no layer, for an unknown cause. So the zero of these shifts is unsure by about that much, and those from the blank were mostly more negative than the measured ones.", "r2SCAN": {"vacuum_step_hafnia_less_silica_eV": -1.429, "slab_gap_eV": 1.405, "highest_filled_state_shares": {"O": 0.94, "Si": 0.01, "Hf": 0.02, "Lu": 0.02, "Hg": 0.01}, "lowest_empty_state_shares": {"O": 0.49, "Si": 0.01, "Hf": 0.01, "Lu": 0.01, "Hg": 0.48}, "threshold_shift_V": -0.231, "largest_force_left_eV_per_angstrom": 0.228, "dopants": {"Hg": {"effective_coordination_number": 2.29, "oxygen_bond_angstrom": 2.089, "share_of_its_oxygens_on_Si": 0.6, "share_of_its_oxygens_on_Hf": 0.4}, "Lu": {"effective_coordination_number": 4.94, "oxygen_bond_angstrom": 2.195, "share_of_its_oxygens_on_Si": 0.5, "share_of_its_oxygens_on_Hf": 0.5}}, "Si_O_Si_bridges": 42, "oxygens_on_one_Si": 12, "O_O_bonds": 0}, "structure_from_the_learned_potentials": {"cell_angstrom": [10.5, 10.5, 29.0], "elements": "O O O O O O Si O O O O Si O Si O O O O O O Si Si O O O Si O O Si Si O O Si O O O Si Si O O O Si O Si O Si O O O O O Si Si Si O O Si Si O Si O Si O Si O O O Si O O O Si O Hf Hf O O Hf O Hf Hf O O Hf O O Hf O O O O O Hf Hf Hf O O O O O O Hf O Hf O O O Hf O Hf O Hf Hf Hf O O Hf O O O O O O Hf O O O O O O O O Hf O O O Hf Hf O O Hf Hf O O O O O O Lu Lu O O Hg Lu Hg Hg O O Lu O Hg O", "tags": "011100101001001010101011100101000010110010110100011001110010010011011101122211221122222221111111222122221222111221111121211112221121122121222111111111111111111111", "positions_angstrom": [[5.513, 0.102, 5.468], [9.864, 0.545, 9.763], [1.478, 7.208, 10.644], [6.259, 7.18, 10.237], [1.048, 9.253, 6.231], [4.401, 6.578, 8.356], [4.339, 3.431, 9.611], [0.268, 1.223, 5.426], [8.915, 6.025, 14.541], [9.171, 1.807, 7.413], [7.974, 6.078, 5.298], [3.983, 7.162, 13.545], [6.774, 4.021, 6.277], [9.333, 6.546, 8.04], [7.345, 1.262, 12.197], [2.059, 8.61, 8.545], [10.372, 0.522, 12.4], [5.366, 3.629, 8.358], [9.519, 6.579, 9.648], [2.837, 3.448, 8.918], [5.084, 7.702, 9.285], [8.251, 4.642, 6.077], [4.331, 4.675, 10.741], [10.076, 6.394, 12.247], [5.027, 0.055, 12.259], [6.03, 10.327, 8.482], [4.247, 4.987, 6.314], [6.46, 0.115, 9.972], [10.263, 1.562, 8.565], [2.325, 8.481, 10.111], [8.074, 7.434, 7.485], [4.642, 2.486, 6.059], [9.298, 1.867, 5.792], [9.106, 3.44, 5.355], [3.931, 2.29, 18.122], [2.879, 0.58, 5.966], [6.497, 0.016, 11.612], [3.198, 4.551, 11.932], [4.71, 0.629, 7.941], [7.489, 8.835, 5.371], [2.406, 0.52, 13.9], [4.408, 0.924, 6.351], [9.954, 8.784, 10.994], [2.084, 9.517, 14.561], [7.22, 0.104, 7.428], [6.538, 7.572, 11.792], [5.75, 8.758, 8.244], [9.016, 5.047, 7.466], [2.831, 7.26, 6.41], [1.753, 4.355, 11.144], [1.644, 1.818, 10.742], [1.318, 0.357, 6.347], [1.547, 7.996, 7.137], [1.589, 3.195, 9.962], [3.159, 5.85, 12.917], [3.506, 3.176, 12.82], [7.268, 7.373, 6.052], [4.265, 6.544, 6.734], [7.181, 9.047, 11.918], [5.257, 3.793, 6.746], [1.049, 0.831, 7.884], [8.776, 5.674, 12.963], [5.643, 7.14, 6.092], [7.098, 10.354, 5.816], [4.551, 2.12, 10.488], [3.926, 8.38, 10.234], [0.276, 7.023, 7.42], [0.118, 10.282, 11.008], [7.461, 6.421, 12.403], [0.183, 3.064, 9.123], [8.124, 0.929, 5.154], [10.362, 7.228, 10.889], [2.116, 1.955, 19.886], [0.39, 1.867, 23.415], [0.391, 7.122, 23.413], [5.643, 3.02, 23.837], [0.565, 8.998, 14.5], [5.629, 3.507, 18.411], [9.145, 8.271, 23.838], [9.142, 9.707, 22.309], [0.434, 0.664, 19.616], [2.147, 9.973, 20.139], [2.136, 8.269, 23.839], [7.39, 7.123, 23.418], [7.39, 0.618, 21.829], [3.89, 0.617, 21.826], [2.141, 4.456, 22.316], [5.641, 8.271, 23.846], [9.141, 5.829, 23.787], [5.64, 1.966, 19.952], [8.824, 3.889, 16.373], [0.377, 9.551, 18.158], [5.625, 8.698, 18.63], [2.327, 8.65, 17.814], [7.381, 0.904, 19.667], [5.66, 4.74, 20.113], [7.394, 3.344, 22.022], [3.891, 5.869, 21.831], [0.394, 5.86, 21.834], [7.333, 9.93, 18.171], [0.392, 3.334, 22.024], [3.89, 7.12, 23.418], [5.638, 0.58, 23.783], [2.14, 9.704, 22.308], [0.388, 4.706, 18.217], [0.391, 8.584, 22.015], [2.144, 5.827, 23.788], [5.642, 4.46, 22.312], [5.682, 9.96, 20.215], [3.873, 0.87, 19.682], [7.12, 7.367, 18.054], [5.64, 9.708, 22.314], [9.145, 4.458, 22.315], [7.359, 6.138, 19.776], [1.986, 7.209, 19.46], [9.222, 7.205, 19.666], [2.088, 3.367, 18.395], [3.997, 9.909, 18.256], [2.139, 3.016, 23.844], [9.133, 9.919, 20.129], [3.891, 3.342, 22.027], [9.166, 1.904, 19.829], [2.093, 4.706, 20.217], [3.791, 6.196, 19.744], [3.736, 4.787, 18.365], [9.14, 0.577, 23.782], [3.892, 8.591, 22.029], [0.39, 0.61, 21.83], [7.577, 4.817, 18.356], [5.574, 7.286, 20.095], [7.39, 5.87, 21.834], [5.715, 4.62, 16.613], [8.99, 8.692, 18.324], [9.141, 3.019, 23.841], [5.639, 5.829, 23.786], [7.316, 2.298, 18.095], [7.391, 1.874, 23.411], [0.39, 5.949, 19.759], [7.39, 8.591, 22.027], [2.14, 0.575, 23.78], [3.89, 1.87, 23.412], [9.194, 3.378, 18.352], [2.552, 9.654, 16.1], [9.181, 4.676, 20.22], [1.776, 9.826, 10.879], [4.644, 6.75, 14.931], [2.392, 3.792, 16.3], [0.42, 2.103, 18.033], [7.662, 5.78, 16.424], [3.679, 5.659, 16.394], [4.122, 7.376, 17.971], [9.316, 7.46, 16.775], [5.752, 2.552, 13.067], [3.241, 1.059, 11.84], [2.403, 2.154, 15.148], [9.525, 2.33, 12.446], [5.122, 7.556, 12.515], [1.867, 7.041, 16.569], [0.168, 7.161, 15.275], [2.947, 8.409, 13.692], [7.296, 2.946, 15.165], [8.616, 4.105, 12.682]]}, "structure_after_r2SCAN": {"cell_angstrom": [10.5, 10.5, 29.0], "elements": "O O O O O O Si O O O O Si O Si O O O O O O Si Si O O O Si O O Si Si O O Si O O O Si Si O O O Si O Si O Si O O O O O Si Si Si O O Si Si O Si O Si O Si O O O Si O O O Si O Hf Hf O O Hf O Hf Hf O O Hf O O Hf O O O O O Hf Hf Hf O O O O O O Hf O Hf O O O Hf O Hf O Hf Hf Hf O O Hf O O O O O O Hf O O O O O O O O Hf O O O Hf Hf O O Hf Hf O O O O O O Lu Lu O O Hg Lu Hg Hg O O Lu O Hg O", "tags": "011100101001001010101011100101000010110010110100011001110010010011011101122211221122222221111111222122221222111221111121211112221121122121222111111111111111111111", "positions_angstrom": [[5.513, 0.102, 5.468], [9.864, 0.503, 9.75], [1.506, 7.133, 10.626], [6.277, 7.153, 10.194], [1.048, 9.253, 6.231], [4.401, 6.578, 8.356], [4.337, 3.401, 9.585], [0.268, 1.223, 5.426], [8.914, 5.368, 14.277], [9.171, 1.807, 7.413], [7.974, 6.078, 5.298], [4.154, 6.896, 13.628], [6.774, 4.021, 6.277], [9.333, 6.546, 8.04], [7.22, 1.182, 12.356], [2.059, 8.61, 8.545], [10.327, 0.439, 12.369], [5.366, 3.629, 8.358], [9.526, 6.507, 9.646], [2.837, 3.448, 8.918], [5.089, 7.696, 9.272], [8.251, 4.642, 6.077], [4.358, 4.614, 10.751], [10.148, 6.224, 12.204], [4.958, -0.083, 12.203], [6.03, 10.327, 8.482], [4.247, 4.987, 6.314], [6.48, 0.117, 9.99], [10.263, 1.562, 8.565], [2.335, 8.413, 10.095], [8.074, 7.434, 7.485], [4.642, 2.486, 6.059], [9.298, 1.867, 5.792], [9.106, 3.44, 5.355], [3.744, 1.643, 17.852], [2.879, 0.58, 5.966], [6.434, -0.09, 11.614], [3.219, 4.476, 11.928], [4.71, 0.629, 7.941], [7.489, 8.835, 5.371], [2.356, 0.125, 13.768], [4.408, 0.924, 6.351], [9.935, 8.68, 10.979], [2.04, 9.132, 14.463], [7.22, 0.104, 7.428], [6.583, 7.488, 11.743], [5.75, 8.758, 8.244], [9.016, 5.047, 7.466], [2.831, 7.26, 6.41], [1.773, 4.29, 11.174], [1.652, 1.783, 10.724], [1.318, 0.357, 6.347], [1.547, 7.996, 7.137], [1.593, 3.165, 9.957], [3.171, 5.713, 12.975], [3.607, 3.109, 12.819], [7.268, 7.373, 6.052], [4.265, 6.544, 6.734], [7.169, 8.989, 11.924], [5.257, 3.793, 6.746], [1.049, 0.831, 7.884], [8.783, 5.402, 12.671], [5.643, 7.14, 6.092], [7.098, 10.354, 5.816], [4.526, 2.066, 10.454], [3.934, 8.344, 10.254], [0.276, 7.023, 7.42], [0.078, 10.178, 10.982], [7.584, 6.381, 12.274], [0.176, 3.051, 9.147], [8.124, 0.929, 5.154], [10.392, 7.133, 10.871], [1.965, 1.271, 19.629], [0.251, 1.16, 23.108], [0.252, 6.415, 23.107], [5.504, 2.313, 23.53], [0.63, 8.486, 14.067], [5.472, 2.792, 18.148], [9.005, 7.564, 23.531], [9.002, 9.0, 22.003], [0.274, 0.018, 19.319], [2.039, 9.259, 19.723], [1.996, 7.562, 23.533], [7.251, 6.416, 23.112], [7.251, -0.09, 21.522], [3.751, -0.09, 21.52], [2.002, 3.749, 22.01], [5.502, 7.564, 23.539], [9.002, 5.122, 23.48], [5.512, 1.298, 19.62], [8.79, 3.244, 16.055], [0.19, 8.91, 17.913], [5.506, 8.022, 18.334], [2.195, 8.118, 17.649], [7.25, 0.197, 19.369], [5.536, 4.044, 19.822], [7.255, 2.637, 21.715], [3.751, 5.162, 21.525], [0.254, 5.153, 21.527], [7.195, 9.254, 17.864], [0.253, 2.627, 21.718], [3.751, 6.412, 23.111], [5.498, -0.128, 23.477], [2.0, 8.997, 22.002], [0.222, 4.073, 17.946], [0.251, 7.877, 21.708], [2.004, 5.12, 23.481], [5.503, 3.753, 22.006], [5.552, 9.282, 19.91], [3.729, 0.196, 19.389], [6.997, 6.684, 17.736], [5.501, 9.001, 22.008], [9.005, 3.751, 22.009], [7.218, 5.424, 19.47], [1.832, 6.529, 19.152], [9.082, 6.516, 19.326], [1.946, 2.739, 18.17], [3.928, 9.275, 17.937], [1.999, 2.309, 23.538], [8.957, 9.245, 19.832], [3.752, 2.635, 21.721], [9.01, 1.237, 19.522], [1.988, 4.033, 19.888], [3.668, 5.535, 19.46], [3.709, 4.165, 18.031], [9.0, -0.13, 23.475], [3.752, 7.884, 21.722], [0.251, -0.097, 21.524], [7.366, 4.145, 17.974], [5.462, 6.598, 19.789], [7.25, 5.163, 21.527], [5.531, 3.626, 16.128], [8.848, 8.035, 18.029], [9.002, 2.312, 23.535], [5.5, 5.122, 23.48], [7.188, 1.599, 17.744], [7.252, 1.166, 23.104], [0.246, 5.306, 19.481], [7.251, 7.884, 21.721], [2.0, -0.132, 23.474], [3.75, 1.162, 23.106], [9.066, 2.729, 18.086], [2.18, 9.333, 16.046], [8.994, 3.995, 19.889], [1.744, 9.745, 10.872], [4.863, 6.261, 14.919], [2.17, 3.329, 16.108], [0.294, 1.482, 17.773], [7.65, 5.249, 16.106], [3.505, 5.136, 16.126], [3.956, 6.752, 17.716], [9.203, 6.879, 16.407], [5.637, 2.514, 12.585], [3.146, 0.863, 11.801], [2.227, 1.709, 15.006], [9.506, 2.25, 12.205], [5.22, 7.332, 12.539], [1.8, 6.535, 16.214], [0.142, 6.674, 14.909], [3.222, 8.173, 13.884], [7.057, 2.286, 15.249], [8.523, 3.967, 11.998]]}, "run_times": ["melt and quench of 2 cells with the learned potential PET-MAD, 64 runs (162 atoms): 2,402 to 5,779 s each on 4 vCPUs (AMD EPYC, Intel Xeon).", "r²SCAN relaxation, 122 runs (162 atoms): 155 to 1,559 s each on 16 vCPUs (AMD EPYC, Intel Xeon).", "HSE06 single point, 3 runs (162 atoms): 502 to 911 s each on 16 vCPUs (AMD EPYC, Intel Xeon)."]}